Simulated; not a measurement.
{"formula": "NaGaTeS", "space_group": "I2_12_12_1", "property": "refractive index and optical absorption", "method": {"name": "r²SCAN+rVV10 by independent particles, moved to HSE06's gap, without excitons, local fields, phonons or spin–orbit coupling", "program": "dft", "known_error": "In our tests on 54 crystals with direct gaps over 1.2 eV, it missed the refractive index measured below the gap by 3% on average, while Abbe numbers were about a quarter too high, and absorption near the edge was often only half the measured."}, "notes": ["If p, d or f levels of Te form a band edge, spin–orbit coupling mixes them, which can shrink the spread between polarisations.", "The onsets share the error of HSE06's gap. In our tests on 150 semiconductors to which it gave 1 to 4 eV, HSE06 missed the measured gap by 0.3 eV on average, and was up to about 1 eV too narrow in ionic ones.", "The remaining notes are on the crystal's structure and ground state.", "The gap in r²SCAN+rVV10 is typically 20 to 30% too narrow, by our tests."], "caution": "Some of these results are doubtful; see the notes after them.", "structure": {"cell": {"a": 6.459, "b": 6.862, "c": 9.633}, "sites": [["Na", "4c", 0, 0.25, 0.054], ["Ga", "4c", 0, 0.25, 0.6133], ["Te", "4a", 0.7234, 0, 0.25], ["S", "4b", 0.25, 0.9265, 0]], "relaxed_in": "r²SCAN+rVV10", "starting_structure": "a calculated one from the Open Quantum Materials Database"}, "values": {"refractive_index_at_long_wavelengths": 2.36, "electronic_permittivity": 5.58, "refractive_index_at_589_nm": 2.52, "refractive_index_at_589_nm_by_polarisation": {"along a": 2.54, "along b": 2.54, "along c": 2.49}, "birefringence_at_long_wavelengths": 0.058, "birefringence_at_589_nm": 0.05, "abbe_number": 11, "onset_of_direct_absorption_at_1_per_μm_eV": 3.14, "onset_above_band_gap_eV": 0.13, "onset_of_direct_absorption_at_10_per_μm_eV": 3.76, "direct_absorption_at_589_nm_per_μm": 0, "efficiency_of_an_ideal_solar_cell_0.5_μm_thick_by_direct_absorption_percent": 3.3}, "ground_state": {"method": "r²SCAN+rVV10", "program": "dft", "energy_above_hull_meV_per_atom": 28, "magnetic_order": "none"}, "notes_on_the_results": {"notes": ["Every transition is moved up by 0.41 eV, which makes the least direct gap 3.01 eV, as in HSE06. That is also its band gap.", "The transition across r²SCAN+rVV10's least direct gap, at Γ, is allowed: its Kane energy 2|p|²/m is 3.36 eV, as a mean over polarisations (0.00 along a, 0.00 along b and 10 along c).", "Some polarisation reaches 1 per μm at 3.03 eV, and at 3.50 eV all of them do, a spread of 0.47 eV. By axis, it is first reached at 3.39 eV along a, 3.50 eV along b and 3.03 eV along c.", "Up to 10 eV, the mean ε₂, smoothed by 0.1 eV, has peaks of 8.1 at 4.1 eV and 9.5 at 5.6 eV.", "Sunlight (AM1.5G) offers 1.8 mA/cm² above the band gap of 3.01 eV, of which a film 500 nm thick on a mirror, with no reflection at its front, absorbs 1.3. With only the radiative loss of a perfect absorber with that gap, a film's efficiency would be 3.3%.", "Spin–orbit coupling, which is left out, narrows the least direct gap by 0.11 eV, and may move the onsets by as much."]}, "run_times": {"this_property": ["HSE06 single point with band energies (8 atoms, 48 k-points, bands at 3 k-points): 26 s on 16 vCPUs (Intel Xeon).", "r²SCAN+rVV10 single point with independent-particle optics (8 atoms, 72 k-points, 36-point k-mesh for the optics, 83 bands, k·p interpolation between the k-points): 52 s on 4 vCPUs (Intel Xeon).", "r²SCAN+rVV10 single point with independent-particle optics (8 atoms, 72 k-points, 1 k-point for the optics, 18 empty bands): 35 s on 4 vCPUs (Intel Xeon).", "Together these used 13 vCPU-minutes."]}}